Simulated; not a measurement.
{"formula": "Mn2Nb3VO12", "space_group": "Pc", "property": "band gap", "method": {"name": "HSE06, without phonons or spin–orbit coupling", "program": "dft", "known_error": "In our tests on 44 magnetic insulators of 3d metals, HSE06 missed the measured gap, mostly an edge of absorption, by 0.7 eV on average, and was usually too wide."}, "notes": ["The least direct gap is taken within one spin.", "HSE06's band edges were sought on its k-mesh, at points where the ground state's bands lie at or near their edges, and where its own levels pointed to a narrower gap. So a place that symmetry doesn't fix is usually taken from those bands, and is only rough.", "Coordinates of k are in the reciprocal axes of the conventional cell.", "The remaining notes are on the crystal's structure and ground state.", "r²SCAN+U can choose the wrong magnetic order, or give one to a crystal that really has none."], "caution": "The crystal's structure or ground state is in some doubt; see the notes after the results.", "structure": {"cell": {"a": 14.296, "b": 5.731, "c": 5.009, "beta": 90.3}, "sites": [["Mn", "2a", 0, 0.1811, 0], ["Mn", "2a", 0.4871, 0.3173, 0.4928], ["Nb", "2a", 0.322, 0.1892, 0.9837], ["Nb", "2a", 0.6542, 0.1863, 1.0027], ["Nb", "2a", 0.8341, 0.3136, 0.5057], ["V", "2a", 0.1526, 0.3258, 0.4946], ["O", "2a", 0.0788, 0.1333, 0.3556], ["O", "2a", 0.0913, 0.4016, 0.7906], ["O", "2a", 0.2305, 0.3731, 0.1659], ["O", "2a", 0.2394, 0.1388, 0.6437], ["O", "2a", 0.3871, 0.0957, 0.2998], ["O", "2a", 0.4057, 0.3878, 0.838], ["O", "2a", 0.5727, 0.3861, 0.1516], ["O", "2a", 0.5903, 0.0991, 0.681], ["O", "2a", 0.7392, 0.1247, 0.3301], ["O", "2a", 0.7503, 0.376, 0.83], ["O", "2a", 0.8984, 0.3999, 0.1851], ["O", "2a", 0.9166, 0.1125, 0.6572]], "relaxed_in": "r²SCAN+U (U = 1.7 eV on Mn and 1 eV on V)", "starting_structure": "a calculated one from the Open Quantum Materials Database"}, "values": {"band_gap_eV": 2.12, "gap_type": "indirect", "valence_top_at": "zone-boundary point k = (0.5, 0, −0.5)", "conduction_bottom_at": "zone-boundary point k = (0.5, 0.5, 0)", "least_direct_gap_eV": 2.21, "least_direct_gap_at": "near k = (0.17, 0.47, −0.22)", "sizes_of_the_largest_moments_within_atomic_spheres_μB": {"Mn": 4.21, "V": 0.16}}, "ground_state": {"method": "r²SCAN+U", "program": "dft", "energy_above_hull_meV_per_atom": 9, "band_gap_eV": 1.27, "magnetic_order": "ferrimagnetic", "kind_of_order_is_decided_in_this_method": false}, "notes_on_the_results": {"notes": ["Both edges belong to the majority spin.", "The remaining notes are on the crystal's structure and ground state.", "The magnetic order is undecided, since the lowest states are too close to rank with confidence.", "The gap depends on the order: in r²SCAN+U and on the same k-points, another state, with opposed spins and no net moment, has a gap that is 0.10 eV narrower."]}, "run_times": {"this_property": ["HSE06 single point with band energies (36 atoms, 18 k-points, bands at 8 k-points, spin-polarised): 4.8 min on 16 vCPUs (Intel Xeon)."]}}